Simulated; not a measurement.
{"material": "amorphous SiO₂/largely crystalline HfO₂ with an oxide layer of 75% Ti and 25% Eu", "family": "dipole layers between amorphous silica and largely crystalline hafnia", "design": {"dopant": "Eu", "codopant": "Ti", "share": 75}, "added_cations_1e14_per_cm2": {"Eu": 1.81, "Ti": 5.44}, "method": "Learned potentials made this structure. NEP89 quenched the two films, and PET-MAD relaxed them, and then, with every mass set to 25 u, melted the middle of the stack at 5000 K, held it at 3200 K for 4.5 ps, cooled it to 1400 K in 9 ps and then to 100 K, and relaxed it. r²SCAN in VASP at 420 eV (PAW, Γ point, dipole correction) then relaxed it for up to 12 steps, towards 0.12 eV/Å. Atoms tagged 0 stayed where the potentials put them, and those tagged 2 moved as one body. A threshold shift is the vacuum step of a blank, which is the same stack with a layer of HfO₂, less this stack's. The learned potential is poor for open 4f shells, so it melted Y in place of Eu, and only the DFT relaxation tells the two apart. There Eu is trivalent, with its 4f electrons held in the core, so their levels are left out of the gap. Our DFT code has no PAW file of Eu, Gd or Yb with 4f in the core, so VASP calculated these cells. The undoped ones are our DFT code's.", "check_against_measurements": "This method missed its check: for six elements, differences between mean shifts were 0.32 V off, where 0.25 was allowed and predicting no change gives 0.44. That supports a large change's direction, and not its size. The other quantities are unchecked. No measured shift was compared for Eu. Measured with Ti alone, in other stacks: about +0.25 V for 1 nm of its oxide (Maeng et al., Applied Physics Letters 96, 082905, 2010).", "limits": "There is no silicon channel, gate metal or fixed charge, and the layer was put at the interface by hand. The potentials have no explicit long-range electrostatics. PET-MAD's energies favour large dipoles more than r²SCAN's do, so it probably exaggerates differences between layers. The slab's free faces can set its gap. The melt's height is fixed by an assumed volume for each oxide, which the added thickness mostly repeats.", "note": "This is one small glass. Its step scatters from glass to glass by 0.6 to 1.2 V, depending on the layer, so only the mean of many is a prediction. A state's shares are of its weight inside VASP's PAW spheres, and another division would give other shares.", "zero_of_the_shifts": "The blank only adds HfO₂ to HfO₂, which should shift nothing, yet its vacuum step lies 0.26 ± 0.05 V from that of the stack with no layer, for an unknown cause. So the zero of these shifts is unsure by about that much, and those from the blank were mostly more negative than the measured ones. This layer's mean shift is negative from the blank and positive from the stack with no layer, so the calculation doesn't show which way it moves a threshold.", "threshold_shift_of_all_cells_V": {"mean": -0.197, "standard_error": 0.057, "cells": 125, "mean_from_the_stack_with_no_layer": 0.061}, "r2SCAN": {"vacuum_step_hafnia_less_silica_eV": -1.536, "slab_gap_eV": 2.497, "highest_filled_state_shares": {"O": 0.84, "Si": 0.01, "Hf": 0.0, "Eu": 0.14, "Ti": 0.01}, "lowest_empty_state_shares": {"O": 0.1, "Si": 0.0, "Hf": 0.05, "Eu": 0.02, "Ti": 0.83}, "threshold_shift_V": 0.118, "largest_force_left_eV_per_angstrom": 0.089, "dopants": {"Eu": {"effective_coordination_number": 4.97, "oxygen_bond_angstrom": 2.297, "share_of_its_oxygens_on_Si": 0.64, "share_of_its_oxygens_on_Hf": 0.27}, "Ti": {"effective_coordination_number": 4.53, "oxygen_bond_angstrom": 1.909, "share_of_its_oxygens_on_Si": 0.36, "share_of_its_oxygens_on_Hf": 0.56}}, "Si_O_Si_bridges": 41, "oxygens_on_one_Si": 14, "O_O_bonds": 0}, "structure_from_the_learned_potentials": {"cell_angstrom": [10.5, 10.5, 29.0], "elements": "O O O O O O Si O O O O O Si Si O O Si O O Si O O Si Si O O O Si O Si Si O O O O O Si O O O Si O O Si Si Si O Si Si Si Si Si O O Si Si O O O O O Si O O Si O O O O O O O Hf O Hf Hf O Hf Hf Hf O Hf O O O O O O O Hf Hf O Hf Hf O O O O Hf O O O Hf O O O O Hf O O O O O Hf O O O Hf Hf Hf O Hf O O O Hf Hf O O O O O O O O O O Hf Hf O O O Hf O Eu Ti O O O O O O O Ti Ti O O O O O O Ti Ti Eu Ti O O", "tags": "11011101000011110100001111110101011001101010001011111001111110011000000121112121222212212121211121221121211211122111211112222122112212222121112211111111111111111111111", "positions_angstrom": [[9.499, 10.215, 13.541], [9.174, 10.265, 16.555], [5.738, 10.232, 6.227], [3.21, 6.542, 13.402], [10.394, 4.348, 13.966], [4.798, 2.264, 9.98], [6.43, 6.566, 7.455], [1.438, 6.291, 11.465], [1.25, 0.537, 7.34], [0.655, 1.933, 5.22], [3.642, 8.702, 6.665], [6.142, 5.999, 8.977], [5.577, 2.488, 11.411], [5.102, 6.784, 9.934], [10.08, 1.297, 9.021], [3.922, 1.544, 15.301], [0.728, 7.141, 7.856], [2.249, 1.941, 9.363], [9.621, 7.134, 5.309], [8.644, 1.46, 8.194], [10.139, 5.967, 7.613], [3.02, 0.403, 5.547], [2.924, 5.856, 11.991], [9.161, 8.843, 12.721], [7.31, 2.657, 14.221], [6.354, 1.145, 11.91], [10.259, 8.45, 11.605], [10.219, 3.49, 15.286], [0.461, 9.756, 5.114], [6.282, 8.485, 11.994], [0.999, 1.764, 8.376], [4.244, 5.986, 11.048], [2.16, 6.698, 7.204], [0.945, 7.615, 9.383], [6.741, 3.602, 11.2], [4.944, 6.432, 6.741], [1.363, 0.512, 5.723], [7.844, 2.399, 9.239], [4.826, 10.246, 16.849], [7.773, 0.113, 7.968], [3.704, 1.177, 9.492], [8.379, 9.39, 5.798], [1.053, 3.654, 16.293], [7.14, 9.61, 6.855], [4.124, 10.233, 6.604], [3.674, 7.267, 7.376], [4.57, 2.816, 12.639], [10.28, 2.947, 6.204], [1.09, 7.794, 10.965], [7.467, 7.016, 14.205], [3.448, 9.721, 12.004], [8.239, 3.12, 10.678], [6.037, 3.801, 16.057], [0.056, 8.493, 7.26], [9.87, 8.713, 5.808], [3.095, 3.149, 13.232], [8.916, 7.56, 13.672], [4.931, 9.231, 12.385], [2.578, 4.286, 12.126], [1.769, 1.037, 16.373], [9.398, 4.206, 10.583], [9.252, 5.818, 6.257], [8.962, 2.128, 6.742], [6.044, 7.955, 10.504], [7.385, 4.008, 15.131], [9.746, 4.379, 5.613], [3.961, 7.389, 8.971], [6.796, 8.162, 7.518], [7.65, 5.815, 6.662], [4.055, 0.388, 8.098], [0.745, 3.134, 7.52], [3.552, 0.193, 10.738], [5.176, 6.604, 22.356], [3.464, 1.827, 18.099], [5.533, 8.251, 16.652], [8.596, 5.413, 18.663], [5.175, 2.72, 23.829], [6.876, 8.036, 19.723], [3.426, 4.016, 23.459], [1.676, 0.559, 18.381], [1.676, 2.721, 23.831], [6.927, 9.268, 23.457], [10.426, 0.238, 22.07], [6.926, 2.767, 21.875], [8.882, 2.102, 11.859], [5.178, 7.973, 23.827], [5.176, 10.413, 23.881], [3.243, 9.83, 18.907], [3.424, 2.766, 21.874], [1.323, 5.155, 17.743], [3.426, 9.267, 23.457], [8.659, 9.212, 19.731], [6.924, 4.017, 23.459], [10.33, 2.916, 19.766], [6.897, 6.653, 18.095], [1.679, 4.146, 19.576], [3.426, 0.239, 22.067], [6.692, 9.335, 18.098], [8.674, 6.603, 22.357], [10.429, 8.017, 21.87], [1.775, 7.135, 20.12], [7.116, 4.141, 18.186], [10.426, 9.264, 23.458], [1.681, 1.619, 20.172], [3.427, 5.489, 22.07], [7.052, 7.893, 15.476], [5.139, 1.577, 20.156], [1.676, 6.603, 22.355], [4.962, 6.217, 15.903], [8.568, 1.543, 20.17], [5.092, 4.126, 19.538], [8.676, 7.972, 23.828], [8.676, 10.414, 23.886], [6.879, 2.859, 19.728], [8.787, 3.927, 15.995], [10.066, 1.91, 14.96], [10.427, 2.764, 21.877], [8.609, 0.216, 18.424], [10.404, 7.965, 19.701], [3.408, 3.075, 19.681], [10.287, 1.483, 18.344], [5.177, 1.354, 22.356], [3.427, 8.016, 21.872], [1.676, 5.162, 23.882], [5.176, 5.163, 23.884], [5.377, 5.137, 17.648], [1.676, 1.353, 22.358], [8.677, 2.722, 23.832], [5.238, 6.847, 20.331], [6.817, 1.374, 18.158], [8.672, 5.163, 23.885], [6.924, 5.489, 22.069], [7.451, 5.43, 14.422], [6.93, 8.018, 21.871], [1.676, 7.971, 23.826], [6.928, 0.241, 22.069], [1.677, 10.412, 23.884], [3.623, 8.015, 19.761], [10.425, 4.017, 23.461], [3.365, 4.273, 17.518], [0.556, 9.464, 18.672], [8.606, 6.769, 20.214], [8.678, 1.354, 22.36], [10.424, 5.489, 22.071], [6.044, 1.452, 15.854], [7.692, 1.06, 13.137], [6.421, 7.236, 12.991], [1.851, 2.172, 13.1], [3.816, 8.495, 15.402], [7.716, 9.305, 12.04], [1.265, 9.484, 15.207], [1.964, 6.366, 16.279], [6.914, 0.151, 14.44], [2.949, 10.23, 15.201], [10.336, 0.138, 15.244], [10.322, 6.612, 18.214], [4.316, 7.248, 18.044], [2.988, 10.326, 13.419], [5.3, 9.382, 20.092], [8.608, 4.071, 20.187], [10.092, 4.164, 18.196], [5.094, 0.132, 18.744], [2.867, 2.764, 16.204], [0.295, 3.475, 12.111], [3.339, 6.673, 15.202], [3.201, 3.884, 14.71], [2.39, 8.615, 11.468]]}, "structure_after_r2SCAN": {"cell_angstrom": [10.5, 10.5, 29.0], "elements": "O O O O O O Si O O O O O Si Si O O Si O O Si O O Si Si O O O Si O Si Si O O O O O Si O O O Si O O Si Si Si O Si Si Si Si Si O O Si Si O O O O O Si O O Si O O O O O O O Hf O Hf Hf O Hf Hf Hf O Hf O O O O O O O Hf Hf O Hf Hf O O O O Hf O O O Hf O O O O Hf O O O O O Hf O O O Hf Hf Hf O Hf O O O Hf Hf O O O O O O O O O O Hf Hf O O O Hf O Eu Ti O O O O O O O Ti Ti O O O O O O Ti Ti Eu Ti O O", "tags": "11011101000011110100001111110101011001101010001011111001111110011000000121112121222212212121211121221121211211122111211112222122112212222121112211111111111111111111111", "positions_angstrom": [[9.565, 9.94, 13.555], [9.114, 9.855, 16.56], [5.738, 10.232, 6.227], [3.204, 6.251, 13.444], [10.44, 4.029, 13.971], [4.781, 2.083, 10.078], [6.43, 6.566, 7.455], [1.516, 5.991, 11.41], [1.25, 0.537, 7.34], [0.655, 1.933, 5.22], [3.642, 8.702, 6.665], [6.142, 5.999, 8.977], [5.62, 2.234, 11.472], [5.087, 6.751, 9.931], [10.079, 1.311, 9.023], [3.89, 1.062, 15.355], [0.728, 7.141, 7.856], [2.237, 1.888, 9.393], [9.621, 7.134, 5.309], [8.644, 1.46, 8.194], [10.139, 5.967, 7.613], [3.02, 0.403, 5.547], [3.012, 5.619, 11.992], [9.215, 8.568, 12.743], [7.404, 2.36, 14.18], [6.484, 0.9, 11.82], [10.37, 8.171, 11.695], [10.222, 3.166, 15.281], [0.461, 9.756, 5.114], [6.297, 8.381, 12.033], [0.999, 1.764, 8.376], [4.284, 5.875, 11.023], [2.16, 6.698, 7.204], [0.945, 7.51, 9.404], [6.705, 3.428, 11.297], [4.944, 6.432, 6.741], [1.363, 0.512, 5.723], [7.826, 2.384, 9.238], [4.919, 9.766, 16.868], [7.773, 0.113, 7.968], [3.66, 1.058, 9.536], [8.379, 9.39, 5.798], [1.054, 3.266, 16.295], [7.14, 9.61, 6.855], [4.124, 10.233, 6.604], [3.674, 7.267, 7.376], [4.63, 2.402, 12.751], [10.28, 2.947, 6.204], [1.166, 7.533, 10.982], [7.456, 6.71, 14.156], [3.441, 9.507, 11.995], [8.204, 3.041, 10.709], [6.079, 3.465, 16.012], [0.056, 8.493, 7.26], [9.87, 8.713, 5.808], [3.14, 2.833, 13.24], [8.911, 7.273, 13.662], [4.96, 9.172, 12.444], [2.777, 4.031, 12.137], [1.691, 0.571, 16.376], [9.299, 4.191, 10.641], [9.252, 5.818, 6.257], [8.962, 2.128, 6.742], [5.993, 7.93, 10.529], [7.404, 3.719, 15.068], [9.746, 4.379, 5.613], [3.961, 7.389, 8.971], [6.796, 8.162, 7.518], [7.65, 5.815, 6.662], [4.055, 0.388, 8.098], [0.745, 3.134, 7.52], [3.437, 0.003, 10.731], [5.17, 5.992, 22.338], [3.4, 1.294, 18.107], [5.528, 7.756, 16.672], [8.59, 4.801, 18.637], [5.169, 2.108, 23.812], [6.871, 7.423, 19.727], [3.419, 3.404, 23.442], [1.684, -0.005, 18.39], [1.67, 2.109, 23.814], [6.921, 8.655, 23.439], [10.42, -0.375, 22.053], [6.919, 2.154, 21.857], [8.922, 1.966, 11.803], [5.172, 7.36, 23.81], [5.169, 9.8, 23.864], [3.258, 9.264, 18.891], [3.418, 2.153, 21.857], [1.324, 4.662, 17.827], [3.42, 8.654, 23.439], [8.666, 8.592, 19.707], [6.917, 3.404, 23.442], [10.34, 2.337, 19.775], [6.897, 6.072, 18.096], [1.686, 3.551, 19.602], [3.42, -0.374, 22.05], [6.692, 8.762, 18.155], [8.668, 5.99, 22.34], [10.423, 7.405, 21.853], [1.775, 6.517, 20.082], [7.089, 3.552, 18.19], [10.42, 8.652, 23.441], [1.69, 1.013, 20.182], [3.421, 4.877, 22.053], [7.055, 7.471, 15.508], [5.13, 0.991, 20.166], [1.669, 5.99, 22.337], [4.95, 5.77, 15.926], [8.569, 0.936, 20.189], [5.093, 3.526, 19.536], [8.67, 7.359, 23.811], [8.669, 9.801, 23.869], [6.871, 2.286, 19.729], [8.8, 3.722, 15.976], [10.005, 1.582, 15.036], [10.42, 2.152, 21.86], [8.606, -0.346, 18.473], [10.393, 7.378, 19.69], [3.41, 2.493, 19.708], [10.299, 0.9, 18.39], [5.171, 0.741, 22.339], [3.421, 7.404, 21.855], [1.669, 4.55, 23.865], [5.169, 4.55, 23.866], [5.376, 4.627, 17.666], [1.67, 0.74, 22.341], [8.671, 2.11, 23.814], [5.222, 6.243, 20.324], [6.846, 0.815, 18.202], [8.666, 4.55, 23.868], [6.918, 4.876, 22.052], [7.403, 5.107, 14.276], [6.923, 7.405, 21.854], [1.669, 7.359, 23.808], [6.922, -0.372, 22.052], [1.67, 9.8, 23.867], [3.623, 7.452, 19.765], [10.419, 3.404, 23.444], [3.377, 3.762, 17.542], [0.587, 8.887, 18.715], [8.597, 6.152, 20.204], [8.672, 0.742, 22.343], [10.417, 4.877, 22.054], [6.103, 1.043, 15.844], [7.825, 0.81, 13.068], [6.4, 7.088, 12.987], [1.866, 1.915, 13.032], [3.785, 8.057, 15.476], [7.802, 9.075, 12.028], [1.201, 9.024, 15.259], [1.964, 5.9, 16.393], [6.975, -0.158, 14.321], [2.89, 9.758, 15.196], [10.337, -0.204, 15.32], [10.284, 6.048, 18.211], [4.352, 6.736, 18.066], [2.826, 9.968, 13.416], [5.289, 8.767, 20.12], [8.599, 3.458, 20.162], [10.126, 3.592, 18.228], [5.12, -0.453, 18.764], [2.833, 2.31, 16.224], [0.381, 3.374, 11.993], [3.308, 6.22, 15.265], [3.228, 3.478, 14.763], [2.524, 8.281, 11.449]]}, "run_times": ["melt and quench of 2 cells with the learned potential PET-MAD, 64 runs (167 atoms): 2,162 to 5,588 s each on 4 vCPUs (AMD EPYC, Intel Xeon).", "r²SCAN relaxation in VASP, 128 runs (167 atoms): 905 to 18,581 s each on 16 vCPUs (AMD EPYC, Intel Xeon).", "HSE06 single point in VASP, 4 runs (167 atoms): 1,545 to 2,309 s each on 16 vCPUs (AMD EPYC)."]}